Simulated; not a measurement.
{"property": "hyperfine couplings of a paramagnetic defect, as ESR and ENDOR would see them", "host": "wurtzite GaN", "formula": "GaN", "defect": "Fe on a site of Ga next to In on a site of Ga", "symbol": "Fe_Ga–In_Ga", "charge": 0, "spin_S": "5/2", "method": "Every coupling is calculated by DFT, and not measured, in the plane-wave PAW program VASP 6.6.1 (a patched build), with the tensors as in Szász, Hornos, Marsman and Gali (Phys. Rev. B 88, 075202). Each is under its method's name: the screened hybrid HSE06; DD-PBE0, an unscreened hybrid with a share of 1/ε∞ = 0.184 of exact exchange (with ε∞ from r²SCAN in our DFT code); the meta-GGA r²SCAN; or the GGA PBEsol. With less exact exchange a trapped carrier tends to spread further. The cell has 156 sites, on r²SCAN's lattice from our DFT code, with the Γ point alone, a cutoff of 405 eV and the PAW files Fe_pv, Ga_d_GW, In_d and N. The starting structure and the spin came from an earlier search over sites, shapes and spins, in r²SCAN and HSE06 in our DFT code. HSE06 relaxed it at that spin, aiming at forces under 0.05 eV/Å. Each method was then made self-consistent at that one structure and spin, from HSE06's orbitals. To show the one k-point's error, which is probably smaller in the hybrids, PBEsol was also run on a 2×2×2 Monkhorst–Pack mesh. The contact term includes VASP's perturbative term for the core's polarisation at Fe and N, which VASP finds with a GGA's potential in every method. It leaves out the frozen core's polarisation at Ga and In. No zero-field splitting is given, since this method can't give one for spins on heavier atoms or on separate anions. The calculation is scalar-relativistic, with no spin–orbit coupling, and so has no g shift and no orbital term. It has no vibrations either. Nuclear spins, moments and abundances are from EasySpin's table, after Stone (IAEA INDC(NDS)-0658 and 0650).", "lab_check": "For transition-metal guests' own nuclei, the method missed its check against 28 measured couplings: HSE06's median error in a coupling's size was 39%, with 8 within 30%. DD-PBE0's was 39%, r²SCAN's 51% and PBEsol's 48%. Even the 16 d³ and d⁵ ions of V to Fe, which have little orbital moment, were all too small in size in HSE06, by 30 to 57%. The 5 d⁷ and d⁸ ions of Co, Ni and Cu, whose orbital term is left out, were all too large, by 15 to 216%. For nuclei other than transition-metal guests' own, the method passed its check against 73 measured couplings of 45 centres: HSE06's median error in a coupling's size was 7%, with 65 within 30%. DD-PBE0's was 7%, r²SCAN's 10% and PBEsol's 19%. HSE06's median error in 16 measured quadrupole couplings' sizes was 8%, and 58 of 71 centres had the point group of their source's model. Signs weren't checked, and many of the measured values were read from abstracts or from others' tables. Another 8 measured centres have no finished calculation.", "known_error": "In tests in HSE06 on a few centres, the largest coupling of the atom with the most spin changed by up to 7% in a cell twice as large (5 centres, in SiC, AlN, Si₃N₄ and HfO₂), by up to 3% with a higher cutoff and finer grids (9 centres), and by under 1% when relaxed further (10). In the first two of those tests, weaker couplings changed by up to 11% and 6%. All of those were at the Γ point. For five more centres in smaller cells of InGaZnO₄, In₂O₃ and ZnO, three of them at a mean-value point, the higher cutoff and finer grids changed none by over 4%. In narrower gaps the spin reaches further, and the errors are larger: for Se⁺ in Si, in PBEsol, 512 sites on a mesh changed the nearest Si's coupling by about 20%, and a weaker one by over a factor of two. Each PAW file was tested on a few small radicals or free ions, against all-electron X2C in PySCF in the same functional, with the coupling's operator by our own code. Each isotope below has VASP's error in a for the worst test with s-like spin, and for the worst with pure p or d spin, whose a comes from polarisation alone, where there was such a test. Those errors are percentages of the all-electron HSE06 value, and a positive one lies on the side away from zero. With p or d spin, much of r²SCAN's and PBEsol's difference from HSE06 in a is this error in the core's treatment, so b and the atoms' spins compare the functionals more fairly. The field gradients weren't tested in that way. Quadrupole couplings of B, Zn, Ga, Ge and In may be somewhat off. Searching 61 defects again, with three times the random moves, found a lower state at 7 of their 183 stable charges (4%).", "definitions": "Couplings are for H = S·A·I, with the state's whole spin S, and include the sign of the isotope's magnetic moment. The isotropic part a is the contact term. The axial part b is half of the dipolar principal value of largest size, so an axial tensor has a + 2b along its axis and a − b across it. At g = 2, 28.0 MHz splits a line by 1 mT. Vzz is the electric field gradient's principal value of largest size, and η is |Vxx − Vyy|/|Vzz|. In the methods other than HSE06, b and Vzz are from the principal values whose axes lie nearest to HSE06's. An atom's spin is the net spin, in electrons, of all the space that is nearer to it than to any other atom, so a vacancy's is shared among its neighbours. The parts by angular momentum are those within its PAW sphere, which misses much of a diffuse orbital and can take in some of a neighbour's. Places are in Å from the defect's middle. They and the axes are in the Cartesian frame of the primitive cell below. A small v is a vacancy.", "notes": ["Spin lies in the d shell of Fe. Except in high-spin d⁵ and octahedral d³, the missing orbital term can change its couplings by up to a factor of three, or even their sign."], "structure_in_HSE06": {"in_words": "One Fe lies on a 4-fold site of Ga, with 4 N at 1.95 to 1.98 Å. One In lies on a 4-fold site of Ga, with 4 N at 2.10 to 2.11 Å. Those two atoms are 3.21 Å apart.", "atoms_as_element_x_y_z_spin": ["Fe -0.81 0.47 -1.31 4.13", "In 0.81 -0.47 1.31 0.01", "N -0.92 0.53 0.64 0.18", "N -2.41 -0.48 -1.93 0.17", "N -0.79 2.33 -1.93 0.17", "N 0.83 -0.48 -1.89 0.15", "N 2.53 0.53 0.63 0.00", "N 0.81 -2.45 0.63 0.00", "N 0.81 -0.47 3.42 0.01"]}, "spin_on_all_atoms_by_element": {"HSE06": {"Fe": 4.13, "Ga": 0.1, "In": 0.01, "N": 0.76}, "DD-PBE0": {"Fe": 4.06, "Ga": 0.11, "In": 0.01, "N": 0.82}, "r²SCAN": {"Fe": 3.99, "Ga": 0.12, "In": 0.01, "N": 0.88}, "PBEsol": {"Fe": 3.82, "Ga": 0.17, "In": 0.01, "N": 1.0}, "PBEsol on the mesh": {"Fe": 3.82, "Ga": 0.18, "In": 0.01, "N": 0.99}}, "isotopes": {"⁵⁷Fe": {"I": "1/2", "γ/2π_MHz/T": 1.379, "natural_abundance_percent": 2.119, "tests_on_radicals": {"with pure d spin": {"all_electron_a_in_HSE06_MHz": -40.0, "VASP's_error_percent": {"HSE06": -3, "r²SCAN": 23, "PBEsol": 2}}}}, "¹¹⁵In": {"I": "9/2", "γ/2π_MHz/T": 9.386, "Q_barn": 0.77, "natural_abundance_percent": 95.71, "tests_on_radicals": {"with s-like spin": {"all_electron_a_in_HSE06_MHz": 3007, "VASP's_error_percent": {"HSE06": -3, "r²SCAN": 0, "PBEsol": 1}}, "with pure p spin": {"all_electron_a_in_HSE06_MHz": -489, "VASP's_error_percent": {"HSE06": -3, "r²SCAN": 2, "PBEsol": -2}}, "VASP's_error_in_b_in_HSE06_percent": 0}}, "⁶⁹Ga": {"I": "3/2", "γ/2π_MHz/T": 10.248, "Q_barn": 0.171, "natural_abundance_percent": 60.108, "tests_on_radicals": {"with s-like spin": {"all_electron_a_in_HSE06_MHz": 1783, "VASP's_error_percent": {"HSE06": -1, "r²SCAN": -3, "PBEsol": 0}}, "with pure p spin": {"all_electron_a_in_HSE06_MHz": -310, "VASP's_error_percent": {"HSE06": 22, "r²SCAN": 31, "PBEsol": 5}}, "VASP's_error_in_b_in_HSE06_percent": -2}}, "¹⁴N": {"I": "1", "γ/2π_MHz/T": 3.078, "Q_barn": 0.02044, "natural_abundance_percent": 99.632, "tests_on_radicals": {"with s-like spin": {"all_electron_a_in_HSE06_MHz": 127, "VASP's_error_percent": {"HSE06": 2, "r²SCAN": 13, "PBEsol": 5}}, "with pure p spin": {"all_electron_a_in_HSE06_MHz": 26.2, "VASP's_error_percent": {"HSE06": 6, "r²SCAN": 67, "PBEsol": 22}}, "VASP's_error_in_b_in_HSE06_percent": 3}}}, "about_the_shells": "No symmetry was imposed on the runs. The approximate point group has those of the crystal's operations that keep the nearby atoms within 0.07 Å (0.2 Å in a flexible network, if its bonds match), and the main spins and their couplings within 15%, in HSE06 or on a mesh if one was run. Spins and tensors are averaged over it, since the supercell and its k-point often have less symmetry than the defect. Where they split like nuclei by more than that, the group found is too low. A shell is the nuclei of one element that lie about as far from the defect's middle and whose principal values match within about 5% of the largest, by symmetry or by chance. Its values are their mean, and its place, neighbours and axis are those of one of them. Only the defect's own atoms, those with the most spin and the most strongly coupled are given, and none that lies nearly as close to the defect's image in the next cell. The values are for one frozen structure, whose spin can be gathered on fewer atoms than ESR finds. A real centre that hops or tunnels between like distortions shows their average, and one on another of the host's sites may differ.", "approximate_point_group": "Cs", "shells": [{"nucleus": "⁵⁷Fe", "count": 1, "role": "the defect's own and the one with the most spin in HSE06", "place_Å": "-0.81 0.47 -1.31", "neighbours": "4 N at 1.95 to 1.98 Å", "spin_on_each_atom": {"HSE06": 4.128, "DD-PBE0": 4.061, "r²SCAN": 3.986, "PBEsol": 3.82, "PBEsol on the mesh": 3.82}, "spin_in_its_sphere_in_HSE06": {"s": 0.017, "p": 0.091, "d": 3.929}, "isotropic_a_MHz": {"HSE06": -15.4, "DD-PBE0": -14.6, "r²SCAN": -10.9, "PBEsol": -11.3, "PBEsol on the mesh": -11.3}, "core's_part_of_a_in_HSE06_MHz": -27.3, "axial_b_MHz": {"HSE06": -0.09, "DD-PBE0": -0.1, "r²SCAN": -0.1, "PBEsol": -0.12, "PBEsol on the mesh": -0.12}, "principal_values_in_HSE06_MHz": [-15.6, -15.4, -15.3]}, {"nucleus": "¹¹⁵In", "count": 1, "role": "the defect's own", "place_Å": "0.81 -0.47 1.31", "from_the_nearest_atom_with_the_most_spin_Å": 3.21, "neighbours": "4 N at 2.10 to 2.11 Å", "spin_on_each_atom": {"HSE06": 0.008, "DD-PBE0": 0.009, "r²SCAN": 0.009, "PBEsol": 0.014, "PBEsol on the mesh": 0.014}, "spin_in_its_sphere_in_HSE06": {"s": 0.001, "p": 0.005, "d": 0.003}, "isotropic_a_MHz": {"HSE06": 6.72, "DD-PBE0": 7.81, "r²SCAN": 8.9, "PBEsol": 13.8, "PBEsol on the mesh": 14.2}, "axial_b_MHz": {"HSE06": 1.53, "DD-PBE0": 1.66, "r²SCAN": 1.67, "PBEsol": 2.11, "PBEsol on the mesh": 2.12}, "principal_values_in_HSE06_MHz": [9.78, 5.55, 4.84], "axis_of_b_in_HSE06": "0.85 -0.49 0.18", "quadrupole_coupling_eQVzz/h_MHz": {"HSE06": 26.1, "DD-PBE0": 26.7, "r²SCAN": 27.6, "PBEsol": 30.5, "PBEsol on the mesh": 30.6}, "η_in_HSE06": 0.72}, {"nucleus": "⁶⁹Ga", "count": 2, "place_Å": "-0.78 2.30 -3.87", "from_the_nearest_atom_with_the_most_spin_Å": 3.15, "neighbours": "4 N at 1.94 to 1.95 Å", "spin_on_each_atom": {"HSE06": 0.008, "DD-PBE0": 0.009, "r²SCAN": 0.009, "PBEsol": 0.013, "PBEsol on the mesh": 0.013}, "spin_in_its_sphere_in_HSE06": {"s": 0.002, "p": 0.004, "d": 0.003}, "isotropic_a_MHz": {"HSE06": 6.36, "DD-PBE0": 7.02, "r²SCAN": 7.43, "PBEsol": 10.0, "PBEsol on the mesh": 10.3}, "axial_b_MHz": {"HSE06": 0.95, "DD-PBE0": 1.01, "r²SCAN": 1.0, "PBEsol": 1.19, "PBEsol on the mesh": 1.2}, "principal_values_in_HSE06_MHz": [8.26, 5.78, 5.02], "axis_of_b_in_HSE06": "0.00 -0.13 0.99", "quadrupole_coupling_eQVzz/h_MHz": {"HSE06": 3.08, "DD-PBE0": 3.18, "r²SCAN": 3.3, "PBEsol": 3.55, "PBEsol on the mesh": 3.64}, "η_in_HSE06": 0.49}, {"nucleus": "⁶⁹Ga", "count": 2, "place_Å": "0.81 3.21 -1.27", "from_the_nearest_atom_with_the_most_spin_Å": 3.19, "neighbours": "4 N at 1.94 to 1.96 Å", "spin_on_each_atom": {"HSE06": 0.009, "DD-PBE0": 0.01, "r²SCAN": 0.011, "PBEsol": 0.014, "PBEsol on the mesh": 0.015}, "spin_in_its_sphere_in_HSE06": {"s": 0.002, "p": 0.004, "d": 0.004}, "isotropic_a_MHz": {"HSE06": 6.12, "DD-PBE0": 6.81, "r²SCAN": 7.13, "PBEsol": 9.81, "PBEsol on the mesh": 10.9}, "axial_b_MHz": {"HSE06": 0.96, "DD-PBE0": 1.02, "r²SCAN": 1.03, "PBEsol": 1.21, "PBEsol on the mesh": 1.19}, "principal_values_in_HSE06_MHz": [8.05, 5.56, 4.75], "axis_of_b_in_HSE06": "0.79 0.54 0.30", "quadrupole_coupling_eQVzz/h_MHz": {"HSE06": -1.98, "DD-PBE0": -2.04, "r²SCAN": -2.17, "PBEsol": -2.29, "PBEsol on the mesh": -2.29}, "η_in_HSE06": 0.96}, {"nucleus": "⁶⁹Ga", "count": 2, "place_Å": "2.44 0.47 -1.30", "from_the_nearest_atom_with_the_most_spin_Å": 3.24, "neighbours": "4 N at 1.94 to 1.95 Å", "spin_on_each_atom": {"HSE06": 0.009, "DD-PBE0": 0.01, "r²SCAN": 0.01, "PBEsol": 0.014, "PBEsol on the mesh": 0.014}, "spin_in_its_sphere_in_HSE06": {"s": 0.002, "p": 0.004, "d": 0.003}, "isotropic_a_MHz": {"HSE06": 6.21, "DD-PBE0": 6.91, "r²SCAN": 7.41, "PBEsol": 9.99, "PBEsol on the mesh": 10.6}, "axial_b_MHz": {"HSE06": 0.91, "DD-PBE0": 0.96, "r²SCAN": 0.97, "PBEsol": 1.13, "PBEsol on the mesh": 1.11}, "principal_values_in_HSE06_MHz": [8.04, 5.66, 4.94], "axis_of_b_in_HSE06": "0.88 0.38 0.26", "quadrupole_coupling_eQVzz/h_MHz": {"HSE06": -3.84, "DD-PBE0": -3.86, "r²SCAN": -3.88, "PBEsol": -3.97, "PBEsol on the mesh": -3.98}, "η_in_HSE06": 0.78}, {"nucleus": "⁶⁹Ga", "count": 2, "place_Å": "-2.38 3.22 -1.27", "from_the_nearest_atom_with_the_most_spin_Å": 3.17, "neighbours": "4 N at 1.94 to 1.95 Å", "spin_on_each_atom": {"HSE06": 0.008, "DD-PBE0": 0.009, "r²SCAN": 0.01, "PBEsol": 0.014, "PBEsol on the mesh": 0.014}, "spin_in_its_sphere_in_HSE06": {"s": 0.002, "p": 0.004, "d": 0.004}, "isotropic_a_MHz": {"HSE06": 6.07, "DD-PBE0": 6.76, "r²SCAN": 7.07, "PBEsol": 9.74, "PBEsol on the mesh": 10.8}, "axial_b_MHz": {"HSE06": 0.92, "DD-PBE0": 0.97, "r²SCAN": 0.98, "PBEsol": 1.15, "PBEsol on the mesh": 1.14}, "principal_values_in_HSE06_MHz": [7.91, 5.54, 4.75], "axis_of_b_in_HSE06": "0.77 -0.57 -0.28", "quadrupole_coupling_eQVzz/h_MHz": {"HSE06": -2.09, "DD-PBE0": -2.15, "r²SCAN": -2.24, "PBEsol": -2.4, "PBEsol on the mesh": -2.49}, "η_in_HSE06": 0.76}, {"nucleus": "¹⁴N", "count": 1, "place_Å": "-0.92 0.53 0.64", "from_the_nearest_atom_with_the_most_spin_Å": 1.95, "neighbours": "2 Ga at 1.93 Å, 1 Fe at 1.95 Å and 1 In at 2.10 Å", "spin_on_each_atom": {"HSE06": 0.176, "DD-PBE0": 0.186, "r²SCAN": 0.198, "PBEsol": 0.215, "PBEsol on the mesh": 0.215}, "spin_in_its_sphere_in_HSE06": {"s": 0.011, "p": 0.106}, "isotropic_a_MHz": {"HSE06": 5.8, "DD-PBE0": 5.71, "r²SCAN": 7.19, "PBEsol": 5.37, "PBEsol on the mesh": 5.39}, "core's_part_of_a_in_HSE06_MHz": -1.6, "axial_b_MHz": {"HSE06": 0.9, "DD-PBE0": 0.91, "r²SCAN": 0.92, "PBEsol": 0.84, "PBEsol on the mesh": 0.84}, "principal_values_in_HSE06_MHz": [7.6, 5.12, 4.67], "axis_of_b_in_HSE06": "-0.01 0.01 1.00", "quadrupole_coupling_eQVzz/h_MHz": {"HSE06": -0.67, "DD-PBE0": -0.65, "r²SCAN": -0.63, "PBEsol": -0.66, "PBEsol on the mesh": -0.66}, "η_in_HSE06": 0.04}, {"nucleus": "⁶⁹Ga", "count": 2, "place_Å": "-0.81 2.33 1.32", "from_the_nearest_atom_with_the_most_spin_Å": 3.22, "neighbours": "4 N at 1.93 to 1.96 Å", "spin_on_each_atom": {"HSE06": 0.01, "DD-PBE0": 0.011, "r²SCAN": 0.012, "PBEsol": 0.015, "PBEsol on the mesh": 0.016}, "spin_in_its_sphere_in_HSE06": {"s": 0.002, "p": 0.006, "d": 0.004}, "isotropic_a_MHz": {"HSE06": 5.27, "DD-PBE0": 5.86, "r²SCAN": 6.49, "PBEsol": 8.62, "PBEsol on the mesh": 9.16}, "axial_b_MHz": {"HSE06": 1.16, "DD-PBE0": 1.23, "r²SCAN": 1.26, "PBEsol": 1.48, "PBEsol on the mesh": 1.47}, "principal_values_in_HSE06_MHz": [7.59, 4.44, 3.77], "axis_of_b_in_HSE06": "0.04 0.92 0.38", "quadrupole_coupling_eQVzz/h_MHz": {"HSE06": -4.0, "DD-PBE0": -4.01, "r²SCAN": -3.96, "PBEsol": -4.03, "PBEsol on the mesh": -4.08}, "η_in_HSE06": 0.89}], "agreement_between_methods": {"about": "Each is against HSE06. The overlap is 1 − Σ|s − s′|/Σ(|s| + |s′|) over all atoms, and is 1 where their spins are the same. The counts and the mean are over the shells above that have a principal value of 5 MHz or more in HSE06, and the mean is of the changes' sizes, in the principal value whose axis lies nearest to that of HSE06's largest.", "DD-PBE0": {"overlap_of_the_atoms'_spins": 0.99, "shells_with_the_same_sign_of_a": "8 of 8", "same_strongest_shell": true, "mean_change_in_the_largest_principal_value_percent": 9}, "r²SCAN": {"overlap_of_the_atoms'_spins": 0.97, "shells_with_the_same_sign_of_a": "8 of 8", "same_strongest_shell": false, "mean_change_in_the_largest_principal_value_percent": 19}, "PBEsol": {"overlap_of_the_atoms'_spins": 0.94, "shells_with_the_same_sign_of_a": "8 of 8", "same_strongest_shell": false, "mean_change_in_the_largest_principal_value_percent": 47}}, "host_crystal": {"space_group": "P6_3mc", "primitive_cell_Å": ["3.1839 0.0000 0.0000", "-1.5920 2.7574 0.0000", "0.0000 0.0000 5.1846"], "supercell_matrix": [[3, -1, 1], [-2, -3, 2], [1, -2, -2]], "nearest_image_Å": 12.6}, "run_times": ["a rough start in PBEsol or PBEsol+U, an HSE06 relaxation, and the couplings in HSE06 and then in the three other methods, and in PBEsol on a mesh, in VASP (156 atoms): 6,741 s on 32 vCPUs (AMD EPYC)."]}